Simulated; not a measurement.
{"formula": "BP", "space_group": "F-43m", "property": "the elastic constants, and the bulk, shear and Young's moduli, in a hybrid", "method": {"name": "small strains in a hybrid, starting from the crystal as relaxed in r²SCANh", "program": "dft", "run_in": "r²SCANh", "as_run": ["The DFT code strained the relaxed crystal in r²SCANh. Its stresses are corrected for a coarse k-mesh by runs of r²SCAN."], "in_general": "The crystal is strained slightly along each independent direction, in the hybrid that relaxed it and its own magnetic order. Each cell's atoms are relaxed on a coarse k-mesh, and r²SCAN's change of stress on a fine one corrects for that, except in a magnetic or correlated insulator, or where a strain nearly closes r²SCAN's gap. The moduli are Hill's means at 0 K. The DFT code relaxes the crystal and each strained cell's atoms, and gives the stresses. Our own scripts combine them and fit the constants."}, "notes": ["The DFT code strained the relaxed crystal in r²SCANh. Its stresses are corrected for a coarse k-mesh by runs of r²SCAN."], "values": {"bulk_modulus_in_GPa": 173, "shear_modulus_in_GPa": 177, "Young's_modulus_in_GPa": 396}, "structure": {"cell": {"a": 4.53}, "sites": [["B", "4a", 0, 0, 0], ["P", "4c", 0.25, 0.25, 0.25]], "relaxed_in": "r²SCANh", "starting_structure": "a measured one from the Crystallography Open Database"}, "notes_on_the_results": {"notes": ["Elastic constants in GPa (atoms relaxed under strains of about 1%): C₁₁ = 368, C₁₂ = 74.9, C₄₄ = 201.", "A polycrystal, by Hill's mean: bulk modulus 173 GPa, shear modulus 177 GPa, Young's modulus 396 GPa, Poisson's ratio 0.12.", "Held at the hybrid's lattice and not its own, and with its atoms relaxed, r²SCAN gives a bulk modulus of 172 GPa and a shear modulus of 175 GPa."]}, "run_times": {"this_calculation": ["r²SCAN relaxation in a fixed cell for the elastic constants, 3 runs (2 atoms, 9×9×9 k-mesh): from 2 s (1 step) to 9 s (3 steps) on 4 vCPUs (AMD EPYC), summing to 19 s.", "r²SCANh relaxation in a fixed cell for the elastic constants, 2 runs (2 atoms, 6×6×6 k-mesh, 2 steps): 10 to 13 s each on 16 vCPUs.", "r²SCAN single point for the elastic constants, 4 runs (2 atoms): from 2 s (6×6×6 k-mesh) to 3 s (9×9×9 k-mesh) on 4 vCPUs, summing to 9 s.", "Together these used 8.0 vCPU-minutes."]}}